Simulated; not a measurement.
{"formula": "MnCo2Zn", "space_group": "P4/mmm", "property": "altermagnetism and spin splitting", "method": {"name": "r²SCAN", "program": "dft", "known_error": "Its classing of a given order agreed with a second analysis for all 137 antiferromagnets in our tests, so it is as sure as the calculated order and structure."}, "notes": ["These values belong to the calculated collinear order, which may well not be the real one, and another order would have others.", "The remaining notes are on the crystal's structure and ground state.", "r²SCAN puts the magnetic metals Cr, Fe and Co too low in energy beside many of their compounds, so one that has been made can seem unstable, most of all where that element is among its competing phases.", "r²SCAN can give a metal moments that are too large, or that the real one lacks, and can choose the wrong order."], "caution": "The crystal's structure or ground state is in some doubt; see the notes after the results.", "values": {"is_altermagnet": false, "largest_spin_moment_within_a_sphere_μB": 2.94}, "structure": {"cell": {"a": 2.87, "c": 5.625}, "sites": [["Mn", "1a", 0, 0, 0], ["Co", "2h", 0.5, 0.5, 0.2437], ["Zn", "1b", 0, 0, 0.5]], "relaxed_in": "r²SCAN", "starting_structure": "a calculated one from the Alexandria database"}, "ground_state": {"method": "r²SCAN", "program": "dft", "energy_above_hull_meV_per_atom": 138, "magnetic_order": "antiferromagnetic", "kind_of_order_is_decided_in_this_method": false}, "notes_on_the_results": {"notes": ["In the calculated order, spins are parallel out to 2.74 Å, and opposed in 1/5 of the Co–Co pairs at 2.87 Å and in none at 3.97 Å. The real crystal's pattern can be another.", "It isn't an altermagnet, since a translation takes one spin's atoms to the other's, which makes the two spins' bands the same at every k-point. None of the orders that were searched is one.", "The remaining notes are on the crystal's structure and ground state.", "The magnetic order is undecided, since the lowest states are too close to rank with confidence."]}}